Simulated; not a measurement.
{"formula": "Sr2Pb2HoCu3O8", "space_group": "P4/mmm", "property": "orbital make-up of the electronic states", "method": {"name": "r²SCAN+U (U = 3 eV on Cu), with Löwdin's projections of the states", "program": "our DFT code", "known_error": "In our tests on eleven compounds of Cr to Ni, VASP's U, which acts on other orbitals than our DFT code's, gave the d states 1 to 9 points more of the valence edge, in one made the lowest empty state another band's, and moved the d states' centre up by up to 0.4 eV and the anion's p down by up to 0.6 in the five where those were compared, while another choice of orbitals often changes a share by 10 to 60% of itself."}, "notes": ["Our DFT code projects the states on free atoms' orbitals, made orthogonal by Löwdin's method, and our own script averages over energy, so counts and shares are approximate.", "A shell's centre is the mean energy of the middle 80% of its filled states, over all its element's atoms, and its marks are the means around their 10% and 90% points. Its count includes its share of the bonds, so a formally empty shell has one too.", "What a shell has below the lowest energy that is counted, as in the 2s bands of N, O and F, is left out, so its count can be short.", "Energies are from the valence-band top, and states are counted down to −12 eV, or −17 for Pb 6s. A shell may have gaps between its marks, so its centre is a mean and needn't be a level. Weight in a distant band can pull a mark far out, and the centre too.", "The U lowers the filled states of the shell that it acts on and raises the empty ones, so these figures depend on its size.", "The shares of the highest filled and the lowest empty state are means over any states that are degenerate with them. Those within 0.3 eV can differ, since a flatter band nearby can outweigh that state.", "The rest of the states lies in shells that aren't named, such as most elements' outer s, or in no orbital, as between the atoms. Most metals' empty p shells aren't projected on, so their neighbours' counts and shares take in part of that weight.", "The empty d shell of Sr is projected on for the shares, and not for the counts.", "The d shells of Sr and Ho are wide enough to take in part of the neighbours' states, so their weight in the filled states can be too high.", "These states are calculated without spin–orbit coupling, which would split Pb 6p.", "The remaining notes are on the crystal's structure and ground state.", "A real form can lie above another if it is made at high pressure or temperature. DFT can also misrank two forms, as r²SCAN puts rutile above anatase, and hcp Co above bcc.", "Ho is calculated as trivalent, with its 4f electrons held in the core, so their moment and levels are left out. Its PAW file is pslibrary's, regenerated with an added f projector that was set by agreement with VASP.", "VASP's runs for spin–orbit coupling didn't start from the ground state's filling of the orbitals, and with a U they may have ended in others.", "In our tests on ten oxides and oxychlorides of divalent Cu, the gap in r²SCAN with a U missed measured ones by 0.4 eV on average, and was from 1.0 too narrow to 0.4 too wide.", "The ground state's values with spin–orbit coupling are our DFT code's without it, plus the changes that VASP finds in r²SCAN+U, since our DFT code can't add it with our PAW files that hold 4f electrons in the core.", "r²SCAN+U can choose the wrong magnetic order, or give one to a crystal that really has none.", "Where Cu is beyond divalent, the gap and the moments can be false: r²SCAN with a U gave both to LaCuO₃, whose films are paramagnetic metals (Wang et al., arXiv:2504.07369, 2025)."], "caution": "The crystal's structure or ground state is in some doubt; see the notes after the results.", "structure": {"cell": {"a": 3.801, "c": 15.791}, "sites": [["Sr", "2g", 0, 0, 0.219], ["Pb", "2h", 0.5, 0.5, 0.386], ["Ho", "1a", 0, 0, 0], ["Cu", "1b", 0, 0, 0.5], ["Cu", "2h", 0.5, 0.5, 0.1035], ["O", "2g", 0, 0, 0.382], ["O", "2h", 0.5, 0.5, 0.2499], ["O", "4i", 0, 0.5, 0.0904]], "relaxed_in": "r²SCAN+U (U = 3 eV on Cu)", "starting_structure": "a calculated one from the Materials Project"}, "values": {"filled_shells": {"Pb 6s": {"electrons_per_atom": 1.8, "centre_eV": -6.65, "lower_mark_eV": -8.3, "upper_mark_eV": -1.1}, "Pb 6p": {"electrons_per_atom": 1.2, "centre_eV": -3.29, "lower_mark_eV": -5.7, "upper_mark_eV": -1.1}, "Ho 5d": {"electrons_per_atom": 1.2, "centre_eV": -3.83, "lower_mark_eV": -6.1, "upper_mark_eV": -1.8}, "Cu 3d": {"electrons_per_atom": 9.3, "centre_eV": -3.56, "lower_mark_eV": -5.7, "upper_mark_eV": -1.4}, "O 2p": {"electrons_per_atom": 5.1, "centre_eV": -2.91, "lower_mark_eV": -5.7, "upper_mark_eV": -1.1}}, "shares_within_0.3_eV_of_the_valence_band_top_percent": {"O 2p": 64, "Pb 6s": 15, "Cu 3d": 12, "Pb 6p": 5, "the rest": 2}, "shares_within_0.3_eV_of_the_conduction_band_bottom_percent": {"Cu 3d": 66, "O 2p": 18, "Pb 6p": 1, "Ho 5d": 1, "the rest": 14}, "shares_of_the_highest_filled_state_percent": {"O 2p": 63, "Pb 6s": 24, "Cu 3d": 6, "Pb 6p": 5, "Sr 4d": 1, "the rest": 1}, "shares_of_the_lowest_empty_state_percent": {"Cu 3d": 69, "O 2p": 14, "Pb 6p": 1, "Ho 5d": 1, "the rest": 16}}, "ground_state": {"method": "r²SCAN+U", "program": "our DFT code", "energy_above_hull_meV_per_atom": 16, "magnetic_order_without_4f_moments": "antiferromagnetic"}, "notes_on_the_results": {"notes": ["The remaining notes are on the crystal's structure and ground state.", "Another structure of this formula, one from the Materials Project in space group P2_1/c, lies 10 meV per atom below the crystal.", "The electrons with a U may settle in several states, and this is the lowest that a search found in this cell."]}, "run_times": {"this_property": ["Our DFT code, r²SCAN+U single point with density of states, 2 runs (32 atoms, 75 k-points, 484-point k-mesh for the density of states, spin-polarised): 68 to 75 s each on 16 vCPUs (AMD EPYC).", "Of these, the runs added for the analysis of the shells (methods run: r²SCAN+U) used 20 vCPU-minutes.", "Of these, the runs added for the analysis of the band edges (methods run: r²SCAN+U) used 18 vCPU-minutes.", "A calculation may also rest on runs that weren't added for it."]}}